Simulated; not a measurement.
{"formula": "LaFeO4", "space_group": "I4_1/amd", "property": "magnetocrystalline anisotropy and orbital moments", "method": {"name": "r²SCAN with spin–orbit coupling, in the projected form, by second variation", "program": "dft", "known_error": "Our tests hardly cover such a crystal, and so don't give its error. r²SCAN has no unique form for spins that can tilt. On 60 random magnets with small cells, in the DFT code but with older PAW data and coarser k-meshes, the spin–orbit part in its multicollinear form, which we trust less, differed from the projected form's by a median of 21%, and had the other sign for 6. In the projected form, second variation came within 10% of self-consistent runs for 56 of the 58 of those that had both."}, "notes": ["These values belong to the calculated collinear order, which may well not be the real one, and another order would have others.", "None of the insulators with first-row d³ or high-spin d⁵ ions that we set against measurement had a measured anisotropy over 0.3 meV per magnetic atom. Where the calculated one was larger, PBE and r²SCAN have differed by as much as a factor of two or three.", "The anisotropy is for 0 K, and includes the dipolar energy. We haven't tested the orbital moments against measurements.", "The remaining notes are on the crystal's structure and ground state.", "In our tests on oxides, the gap in r²SCAN with a U missed measured ones by 0.5 eV on average, and was about as often too wide as too narrow.", "r²SCAN+U can choose the wrong magnetic order, or give one to a crystal that really has none."], "caution": "The crystal's structure or ground state is in some doubt; see the notes after the results.", "structure": {"origin_choice": 2, "cell": {"a": 7.383, "c": 6.618}, "sites": [["La", "4a", 0, 0.75, 0.125], ["Fe", "4b", 0, 0.25, 0.375], ["O", "16h", 0, 0.0792, 0.1995]], "relaxed_in": "r²SCAN+U (U = 2.5 eV on Fe)", "starting_structure": "a calculated one from the Alexandria database"}, "values": {"anisotropy_constant_MJ_per_m3": -2.77, "anisotropy_energy_meV_per_magnetic_atom": -1.6, "easy_plane_at_right_angles_to": "c", "direction_is_clear_of_the_known_error": null, "field_that_turns_it_out_of_the_plane_T": 18, "spin_magnetisation_T": 0.39, "orbital_moments_μB": {"spins along c": {"Fe": 0.016, "O": 0.0}, "spins along a": {"Fe": -0.019, "O": 0.005}}}, "ground_state": {"method": "r²SCAN+U", "program": "dft", "energy_above_hull_meV_per_atom": 204, "magnetic_order": "ferromagnetic", "kind_of_order_is_decided_in_this_method": false}, "notes_on_the_results": {"notes": ["These values may be far off, even in sign, since it is an insulator whose Fe has 3 of one spin's d orbitals, and none of the other's, over 80% full, but doesn't lie in an octahedron of anions.", "Spin–orbit coupling is added to the collinear state by second variation. In r²SCAN the spin moments within atomic spheres are Fe 2.12, O 0.12 μB. This calculation leaves out the U, so its moments and gap differ from the ground state's. Without spin–orbit coupling, and on a rough k-mesh, the gap is about 0.5 eV.", "The spins come out lying in the plane at right angles to c. Along c they cost 1.56 meV per magnetic atom more, so K = −2.77 MJ/m³.", "In meV per magnetic atom, the energy along a less that along c is made of −1.56 from spin–orbit coupling in second variation and +0.00 from the dipolar fields between the atoms (without a sample's shape). Half the change in each element's spin–orbit energy is La −0.14, Fe −1.46, O +0.05. That splits what two elements cause together equally between them, and would add up to the first part if second order were exact.", "Orbital moments are means over a site's atoms, projected on orthogonalised (Löwdin) atomic orbitals, in second variation, and positive where parallel to the atom's spin.", "As a magnet it has no easy axis, and so no magnetic hardness.", "The dipolar part is summed over the spin density of the run without spin–orbit coupling. It leaves out each atom's field on itself, taking an atom to be all the points that lie nearest to it. With touching spheres as the atoms, it would be −0.01 meV per magnetic atom, in place of +0.00.", "In its projected form, r²SCAN sees the spin density only along the direction that is being tested, so a tilt of the spins away from that direction has no exchange field.", "The finest k-mesh has 1,000 points, with a smearing of 0.05 eV. The directions are compared by their free energies at that smearing. The PAW data and the cutoff, of 594 eV, are the defaults of the DFT code.", "The remaining notes are on the crystal's structure and ground state.", "The magnetic order is undecided, since the lowest states are too close to rank with confidence.", "The gap depends on the order: in r²SCAN+U and on the same k-points, another state, with opposed spins and no net moment, has a gap that is 0.37 eV wider."]}, "run_times": {"this_property": ["r²SCAN single point (12 atoms, 5×5×5 k-mesh, spin-polarised): 14 s on 4 vCPUs (Intel Xeon).", "NumPy and SciPy, dipolar sum over the spin density: 9 s on 4 vCPUs (Intel Xeon).", "r²SCAN single point with force-theorem magnetic anisotropy, continued from the converged state (12 atoms, 5×5×5 k-mesh, 10×10×10 k-mesh for the non-self-consistent bands, spin-polarised): 3.8 min on 4 vCPUs (Intel Xeon).", "Together these used 17 vCPU-minutes."]}}